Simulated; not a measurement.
{"formula": "C20H40Ag2N2O6S8", "space_group": "P-1", "property": "orbital make-up of the electronic states", "method": {"name": "r²SCAN+rVV10, with Löwdin's projections of the states", "program": "our DFT code", "known_error": "In our tests on 61 crystals, our DFT code and VASP agreed within 0.05 eV on a centre and 1 point on a share nine times in ten, but another choice of orbitals often changes a share by 10 to 60% of itself, and typically moves a centre by 0.1 eV, or by 0.3 for an early metal's d and 0.7 for a metal's p."}, "notes": ["Our DFT code projects the states on free atoms' orbitals, made orthogonal by Löwdin's method, and our own script averages over energy, so counts and shares are approximate.", "A shell's centre is the mean energy of the middle 80% of its filled states, over all its element's atoms, and its marks are the means around their 10% and 90% points. Its count includes its share of the bonds, so a formally empty shell has one too.", "Energies are from the valence-band top, and states are counted down to −12 eV. A shell may have gaps between its marks, so its centre is a mean and needn't be a level. Weight in a distant band can pull a mark far out, and the centre too.", "The shares of the highest filled and the lowest empty state are means over any states that are degenerate with them. Those within 0.3 eV can differ, since a flatter band nearby can outweigh that state.", "The rest of the states lies in shells that aren't named, such as most elements' outer s, or in no orbital, as between the atoms. Most metals' empty p shells aren't projected on, so their neighbours' counts and shares take in part of that weight.", "The remaining notes are on the crystal's structure and ground state.", "r²SCAN+rVV10 puts Cu's and Ag's filled d levels too high, so such a compound's gap is typically 0.6 to 1.1 eV too narrow, and can close."], "caution": "Some of these results are doubtful; see the notes after them.", "values": {"filled_shells": {"Ag 4d": {"electrons_per_atom": 9.9, "centre_eV": -2.72, "lower_mark_eV": -3.9, "upper_mark_eV": -1.0}, "C 2p": {"electrons_per_atom": 3.0, "centre_eV": -5.71, "lower_mark_eV": -8.9, "upper_mark_eV": -3.3}, "O 2p": {"electrons_per_atom": 4.5, "centre_eV": -3.59, "lower_mark_eV": -8.7, "upper_mark_eV": -0.9}, "N 2p": {"electrons_per_atom": 1.8, "centre_eV": -8.37, "lower_mark_eV": -8.7, "upper_mark_eV": -7.6}, "H 1s": {"electrons_per_atom": 0.7, "centre_eV": -5.99, "lower_mark_eV": -10.4, "upper_mark_eV": -3.0}, "S 3p": {"electrons_per_atom": 4.0, "centre_eV": -3.28, "lower_mark_eV": -7.1, "upper_mark_eV": -0.5}}, "shares_within_0.3_eV_of_the_valence_band_top_percent": {"S 3p": 63, "Ag 4d": 22, "O 2p": 6, "H 1s": 4, "C 2p": 3, "the rest": 3}, "shares_within_0.3_eV_of_the_conduction_band_bottom_percent": {"O 2p": 51, "N 2p": 35, "H 1s": 3, "C 2p": 3, "S 3p": 2, "the rest": 7}, "shares_of_the_highest_filled_state_percent": {"S 3p": 66, "Ag 4d": 21, "O 2p": 6, "H 1s": 4, "C 2p": 2, "the rest": 2}, "shares_of_the_lowest_empty_state_percent": {"O 2p": 49, "N 2p": 34, "H 1s": 4, "C 2p": 3, "S 3p": 2, "the rest": 9}}, "structure": {"cell": {"a": 8.906, "b": 9.429, "c": 11.041, "alpha": 109.22, "beta": 95.22, "gamma": 117.49}, "sites": [["Ag", "2i", 0.1647, 0.2959, 0.2906], ["C", "2i", 0.0555, 0.4761, 0.6672], ["C", "2i", 0.1333, 0.3812, 0.7108], ["C", "2i", 0.1538, 0.254, 0.5967], ["C", "2i", 0.164, 0.5678, 0.1656], ["C", "2i", 0.2485, 0.4967, 0.0688], ["C", "2i", 0.2848, 0.2048, 0.0038], ["C", "2i", 0.2866, 0.0406, 0.3741], ["C", "2i", 0.3819, 0.1159, 0.0295], ["C", "2i", 0.4096, 0.1177, 0.1681], ["C", "2i", 0.41, 0.2262, 0.4823], ["O", "2i", 0.1502, 0.9575, 0.6917], ["O", "2i", 0.2937, 0.8386, 0.5989], ["O", "2i", 0.4366, 0.1148, 0.7395], ["N", "2i", 0.2934, 0.9696, 0.6765], ["H", "2i", 0.0296, 0.16, 0.5166], ["H", "2i", 0.0458, 0.3023, 0.7566], ["H", "2i", 0.068, 0.6164, 0.4142], ["H", "2i", 0.1466, 0.5716, 0.6341], ["H", "2i", 0.1099, 0.6303, 0.1236], ["H", "2i", 0.1448, 0.1274, -0.0035], ["H", "2i", 0.1484, 0.3846, 0.9776], ["H", "2i", 0.1694, 0.9698, 0.4026], ["H", "2i", 0.1988, 0.1836, 0.6358], ["H", "2i", 0.2607, 0.476, 0.7876], ["H", "2i", 0.2613, 0.6668, 0.2625], ["H", "2i", 0.2943, 0.2168, 0.9095], ["H", "2i", 0.3081, 0.98, 0.9526], ["H", "2i", 0.3361, 0.6009, 0.0418], ["H", "2i", 0.3581, 0.9711, 0.361], ["H", "2i", 0.4519, 0.2182, 0.5749], ["H", "2i", 0.4689, 0.0409, 0.1746], ["H", "2i", 0.4963, 0.2527, 0.2447], ["H", "2i", 0.5129, 0.1792, 0.0147], ["H", "2i", 0.4719, 0.704, 0.5454], ["S", "2i", 0.0138, 0.6072, 0.8068], ["S", "2i", 0.2023, 0.0225, 0.2099], ["S", "2i", 0.3194, 0.3672, 0.523], ["S", "2i", 0.3795, 0.4248, 0.1376]], "relaxed_in": "r²SCAN+rVV10", "starting_structure": "a measured one from the Crystallography Open Database"}, "ground_state": {"method": "r²SCAN+rVV10", "program": "our DFT code", "energy_above_hull_meV_per_atom": 229, "magnetic_order": "none"}, "notes_on_the_results": {"notes": ["What a shell has below the lowest energy that is counted, as in the 2s bands of N, O and F, is left out, so its count can be short. That limit may run through a band here, so the marks and centres of H 1s may depend on it."]}, "run_times": {"this_property": ["Our DFT code, r²SCAN+rVV10 single point with density of states (78 atoms, 48 k-points, 384-point k-mesh for the density of states): 7.4 min on 16 vCPUs (Intel Xeon)."]}}